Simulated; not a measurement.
{"material": "amorphous SiO₂/largely crystalline HfO₂ with an oxide layer of 50% P and 50% Tc", "family": "dipole layers between amorphous silica and largely crystalline hafnia", "design": {"dopant": "P", "codopant": "Tc", "share": 50}, "added_cations_1e14_per_cm2": {"P": 3.63, "Tc": 3.63}, "method": "Learned potentials made this structure. NEP89 quenched the two films, and PET-MAD relaxed them, and then, with every mass set to 25 u, melted the middle of the stack at 5000 K, held it at 3200 K for 4.5 ps, cooled it to 1400 K in 9 ps and then to 100 K, and relaxed it. r²SCAN at 500 eV (PAW, Γ point, dipole correction) then relaxed it for up to 12 steps, towards 0.12 eV/Å. Atoms tagged 0 stayed where the potentials put them, and those tagged 2 moved as one body. The undoped stacks' and crystalline oxides' values were calculated beforehand in the DFT code, with the same PAW files. A threshold shift is the vacuum step of a blank, which is the same stack with a layer of HfO₂, less this stack's. In trials with P alone, no chain of bonds joined the silica to the hafnia in 3 of 16 cells. The shift of such a cell is that of two separate faces with the oxide between them, and not of a bonded gate stack. In trials with Tc alone, no chain of bonds joined the silica to the hafnia in 8 of 11 cells. The shift of such a cell is that of two separate faces with the oxide between them, and not of a bonded gate stack.", "check_against_measurements": "This method missed its check: for six elements, differences between mean shifts were 0.32 V off, where 0.25 was allowed and predicting no change gives 0.44. That supports a large change's direction, and not its size. The other quantities are unchecked. No measured shift was compared for P. No measured shift was compared for Tc.", "limits": "There is no silicon channel, gate metal or fixed charge, and the layer was put at the interface by hand. The potentials have no explicit long-range electrostatics. PET-MAD's energies favour large dipoles more than r²SCAN's do, so it probably exaggerates differences between layers. The slab's free faces can set its gap. The melt's height is fixed by an assumed volume for each oxide, which the added thickness mostly repeats.", "note": "This is one small glass. Its step scatters from glass to glass by 0.6 to 1.2 V, depending on the layer, so only the mean of many is a prediction. A state's shares are as the DFT code divides it among the atoms, and another division would give other shares.", "zero_of_the_shifts": "The blank only adds HfO₂ to HfO₂, which should shift nothing, yet its vacuum step lies 0.26 ± 0.05 V from that of the stack with no layer, for an unknown cause. So the zero of these shifts is unsure by about that much, and those from the blank were mostly more negative than the measured ones.", "r2SCAN": {"vacuum_step_hafnia_less_silica_eV": -1.411, "slab_gap_eV": 1.803, "highest_filled_state_shares": {"O": 0.95, "Si": 0.0, "Hf": 0.05, "P": 0.0, "Tc": 0.0}, "lowest_empty_state_shares": {"O": 0.48, "Si": 0.0, "Hf": 0.01, "P": 0.01, "Tc": 0.49}, "threshold_shift_V": 0.443, "largest_force_left_eV_per_angstrom": 0.114, "dopants": {"P": {"effective_coordination_number": 3.83, "oxygen_bond_angstrom": 1.533, "share_of_its_oxygens_on_Si": 0.12, "share_of_its_oxygens_on_Hf": 0.44}, "Tc": {"effective_coordination_number": 3.67, "oxygen_bond_angstrom": 1.708, "share_of_its_oxygens_on_Si": 0.0, "share_of_its_oxygens_on_Hf": 0.19}}, "Si_O_Si_bridges": 47, "oxygens_on_one_Si": 2, "O_O_bonds": 0}, "structure_from_the_learned_potentials": {"cell_angstrom": [10.5, 10.5, 32.0], "elements": "O O O Si O O Si O O Si Si Si O O Si Si O Si O Si O Si Si Si O O Si O Si O O O Si Si O O Si O O Si O O Si O O O O O O O O O O Si O Si Si O O Si O O O O O O O O Si O O O O Hf Hf O O O O O O O O Hf Hf O O Hf O O O Hf O O O O Hf Hf O O O O Hf O Hf O O O Hf O Hf Hf O O O O O Hf Hf Hf O O O Hf Hf O O Hf O Hf O O O Hf O Hf O O O O Hf O Hf O O O O O O P O P P Tc O O O O O O O O O O O O O Tc O O Tc O O O Tc P", "tags": "01101111001111000100001000001101110101111011110100001100111001111000101021211221222121121211111111222211122221221211122112212211122222112112221111111111111111111111111111111111", "positions_angstrom": [[9.99, 1.163, 5.625], [6.786, 1.256, 10.983], [4.385, 9.093, 13.226], [6.334, 0.602, 7.415], [10.225, 8.245, 9.566], [7.711, 5.397, 12.639], [8.203, 3.96, 12.104], [0.483, 9.408, 11.662], [8.33, 4.993, 8.118], [7.31, 4.896, 9.382], [0.085, 1.566, 9.435], [4.266, 8.53, 10.099], [8.32, 9.549, 10.901], [0.563, 2.633, 10.489], [10.016, 8.405, 8.006], [2.273, 7.023, 7.235], [2.165, 5.665, 6.337], [7.683, 6.74, 11.75], [5.89, 4.426, 8.701], [10.462, 2.546, 6.414], [2.137, 4.033, 8.406], [7.879, 7.685, 6.192], [3.604, 3.917, 11.888], [8.198, 4.75, 6.501], [9.816, 9.944, 7.505], [5.176, 10.099, 6.863], [4.969, 8.501, 7.085], [7.59, 0.715, 6.397], [6.015, 2.074, 12.107], [7.228, 6.309, 10.22], [8.616, 7.689, 7.629], [4.804, 2.926, 11.437], [0.688, 3.847, 11.494], [9.683, 8.67, 11.022], [2.608, 6.528, 8.76], [7.899, 3.856, 10.49], [9.007, 10.452, 6.18], [2.314, 6.102, 13.847], [3.494, 4.871, 10.588], [7.774, 0.361, 10.136], [2.73, 0.258, 11.887], [3.49, 7.952, 6.641], [5.076, 7.733, 12.7], [9.182, 7.359, 11.8], [9.089, 1.189, 9.817], [5.168, 1.003, 12.986], [8.546, 9.016, 5.428], [9.814, 3.873, 12.367], [6.987, 0.029, 8.78], [0.841, 7.789, 7.284], [8.214, 6.169, 5.658], [1.482, 3.083, 6.054], [4.461, 7.36, 11.228], [4.28, 10.372, 12.243], [6.249, 7.796, 6.347], [5.566, 3.624, 7.302], [2.272, 5.17, 9.578], [6.669, 7.778, 12.458], [1.162, 0.37, 9.59], [2.477, 4.132, 6.822], [10.492, 2.224, 7.997], [7.211, 2.898, 12.851], [4.916, 9.867, 10.805], [2.673, 8.879, 10.033], [4.816, 6.709, 13.928], [5.664, 2.043, 7.615], [4.088, 3.887, 6.674], [4.992, 8.235, 8.674], [1.762, 9.985, 10.811], [6.736, 4.058, 6.254], [0.945, 5.164, 10.539], [9.41, 3.754, 6.071], [3.647, 0.405, 24.558], [9.412, 0.412, 22.503], [2.235, 5.661, 25.043], [6.739, 8.862, 18.95], [2.576, 9.211, 22.857], [8.856, 2.163, 26.523], [8.858, 9.159, 26.524], [2.519, 5.683, 22.923], [1.12, 0.412, 24.758], [6.371, 3.913, 24.758], [0.798, 9.162, 26.57], [6.514, 5.717, 21.404], [10.151, 0.411, 26.15], [1.11, 3.368, 17.015], [5.089, 2.15, 22.49], [2.236, 9.161, 25.043], [2.465, 1.252, 16.861], [8.856, 5.663, 26.525], [10.319, 5.654, 22.709], [9.157, 3.904, 22.39], [7.787, 2.047, 22.607], [0.625, 0.371, 21.28], [7.811, 9.199, 22.865], [0.627, 9.897, 16.612], [3.955, 7.416, 22.462], [6.42, 2.512, 20.92], [8.899, 7.406, 24.565], [3.606, 9.159, 26.516], [8.899, 0.407, 24.567], [0.797, 2.162, 26.571], [1.328, 8.996, 21.211], [5.132, 9.185, 22.673], [1.284, 5.675, 21.232], [6.372, 0.414, 24.757], [3.646, 3.909, 24.56], [1.118, 3.911, 24.755], [4.899, 7.411, 26.145], [7.784, 5.654, 22.971], [7.487, 9.163, 25.051], [2.234, 2.163, 25.042], [7.88, 7.312, 20.978], [6.045, 2.162, 26.571], [5.057, 5.693, 22.839], [8.451, 10.451, 20.636], [2.538, 3.997, 21.006], [4.899, 0.411, 26.143], [10.151, 3.911, 26.149], [1.208, 2.335, 21.023], [2.545, 2.102, 22.82], [1.121, 7.411, 24.757], [6.372, 7.413, 24.76], [3.89, 3.928, 22.439], [4.899, 3.911, 26.144], [6.046, 5.661, 26.572], [4.236, 5.804, 18.643], [6.642, 8.955, 21.217], [1.263, 5.606, 18.953], [7.486, 2.163, 25.05], [3.604, 2.16, 26.513], [3.606, 5.663, 26.515], [0.799, 5.66, 26.57], [10.151, 7.411, 26.149], [2.63, 7.362, 20.972], [9.247, 7.38, 22.461], [3.648, 7.407, 24.558], [5.287, 4.168, 20.908], [10.362, 9.072, 22.743], [8.896, 3.91, 24.567], [7.486, 5.662, 25.052], [6.046, 9.164, 26.571], [4.047, 0.422, 22.569], [5.386, 7.387, 20.948], [0.627, 6.132, 16.332], [0.111, 7.41, 20.873], [3.578, 3.442, 17.452], [7.765, 4.085, 20.914], [5.873, 6.672, 16.746], [2.389, 2.604, 17.665], [7.411, 1.726, 19.254], [8.698, 0.95, 19.42], [4.37, 0.648, 19.684], [2.083, 9.947, 17.435], [6.176, 4.174, 17.567], [2.078, 3.496, 12.283], [4.113, 10.353, 18.454], [6.879, 9.543, 16.237], [8.714, 7.778, 17.265], [1.95, 2.22, 19.059], [9.309, 4.857, 17.882], [4.212, 4.482, 13.293], [3.17, 0.418, 20.701], [1.604, 9.406, 19.017], [9.915, 1.778, 19.587], [4.75, 2.099, 19.572], [10.318, 2.241, 22.666], [7.757, 9.11, 17.585], [5.567, 0.169, 20.651], [0.051, 4.013, 20.867], [4.992, 5.315, 17.223], [8.87, 0.004, 18.147], [2.993, 8.795, 16.656], [3.884, 5.205, 15.649], [0.436, 5.022, 17.559], [3.668, 5.669, 14.185]]}, "structure_after_r2SCAN": {"cell_angstrom": [10.5, 10.5, 32.0], "elements": "O O O Si O O Si O O Si Si Si O O Si Si O Si O Si O Si Si Si O O Si O Si O O O Si Si O O Si O O Si O O Si O O O O O O O O O O Si O Si Si O O Si O O O O O O O O Si O O O O Hf Hf O O O O O O O O Hf Hf O O Hf O O O Hf O O O O Hf Hf O O O O Hf O Hf O O O Hf O Hf Hf O O O O O Hf Hf Hf O O O Hf Hf O O Hf O Hf O O O Hf O Hf O O O O Hf O Hf O O O O O O P O P P Tc O O O O O O O O O O O O O Tc O O Tc O O O Tc P", "tags": "01101111001111000100001000001101110101111011110100001100111001111000101021211221222121121211111111222211122221221211122112212211122222112112221111111111111111111111111111111111", "positions_angstrom": [[9.99, 1.163, 5.625], [6.791, 1.251, 10.983], [4.393, 9.085, 13.225], [6.334, 0.602, 7.415], [10.223, 8.237, 9.566], [7.724, 5.387, 12.637], [8.198, 3.946, 12.097], [0.485, 9.403, 11.659], [8.33, 4.993, 8.118], [7.31, 4.896, 9.382], [0.098, 1.553, 9.43], [4.275, 8.515, 10.104], [8.323, 9.544, 10.893], [0.611, 2.601, 10.49], [10.016, 8.405, 8.006], [2.273, 7.023, 7.235], [2.165, 5.665, 6.337], [7.693, 6.734, 11.753], [5.89, 4.426, 8.701], [10.462, 2.546, 6.414], [2.137, 4.033, 8.406], [7.879, 7.685, 6.192], [3.596, 3.916, 11.876], [8.198, 4.75, 6.501], [9.816, 9.944, 7.505], [5.176, 10.099, 6.863], [4.969, 8.501, 7.085], [7.59, 0.715, 6.397], [6.011, 2.066, 12.1], [7.234, 6.306, 10.226], [8.616, 7.689, 7.629], [4.798, 2.922, 11.44], [0.689, 3.828, 11.483], [9.685, 8.665, 11.021], [2.608, 6.528, 8.76], [7.888, 3.848, 10.487], [9.007, 10.452, 6.18], [2.325, 6.198, 13.692], [3.486, 4.866, 10.578], [7.781, 0.36, 10.131], [2.734, 0.251, 11.879], [3.49, 7.952, 6.641], [5.087, 7.724, 12.707], [9.189, 7.354, 11.805], [9.101, 1.192, 9.829], [5.167, 0.993, 12.979], [8.546, 9.016, 5.428], [9.808, 3.831, 12.346], [6.987, 0.029, 8.78], [0.841, 7.789, 7.284], [8.214, 6.169, 5.658], [1.482, 3.083, 6.054], [4.482, 7.346, 11.233], [4.28, 10.361, 12.239], [6.249, 7.796, 6.347], [5.566, 3.624, 7.302], [2.262, 5.169, 9.572], [6.684, 7.767, 12.478], [1.167, 0.346, 9.576], [2.477, 4.132, 6.822], [10.492, 2.224, 7.997], [7.2, 2.892, 12.85], [4.924, 9.852, 10.81], [2.681, 8.86, 10.047], [4.826, 6.706, 13.95], [5.664, 2.043, 7.615], [4.088, 3.887, 6.674], [4.992, 8.235, 8.674], [1.765, 9.971, 10.806], [6.736, 4.058, 6.254], [0.928, 5.145, 10.524], [9.41, 3.754, 6.071], [3.656, 0.104, 24.45], [9.389, 0.101, 22.393], [2.244, 5.36, 24.934], [6.684, 8.564, 18.795], [2.573, 8.918, 22.736], [8.864, 1.862, 26.414], [8.866, 8.858, 26.415], [2.521, 5.372, 22.806], [1.128, 0.111, 24.649], [6.38, 3.612, 24.65], [0.807, 8.861, 26.461], [6.492, 5.429, 21.296], [10.16, 0.11, 26.041], [0.79, 2.937, 17.023], [5.08, 1.844, 22.357], [2.245, 8.86, 24.935], [2.271, 0.907, 16.719], [8.865, 5.362, 26.416], [10.315, 5.341, 22.596], [9.146, 3.59, 22.274], [7.78, 1.743, 22.476], [0.583, 0.049, 21.162], [7.799, 8.912, 22.749], [0.598, 9.432, 16.536], [3.94, 7.12, 22.348], [6.398, 2.229, 20.792], [8.908, 7.105, 24.457], [3.614, 8.858, 26.408], [8.908, 0.106, 24.458], [0.806, 1.861, 26.462], [1.291, 8.675, 21.112], [5.129, 8.902, 22.558], [1.261, 5.355, 21.121], [6.38, 0.113, 24.649], [3.655, 3.608, 24.451], [1.127, 3.61, 24.646], [4.908, 7.11, 26.036], [7.784, 5.36, 22.854], [7.496, 8.861, 24.942], [2.243, 1.861, 24.934], [7.85, 7.033, 20.869], [6.054, 1.861, 26.463], [5.055, 5.403, 22.735], [8.396, 10.143, 20.51], [2.519, 3.674, 20.905], [4.907, 0.109, 26.035], [10.16, 3.61, 26.04], [1.2, 2.005, 20.933], [2.537, 1.796, 22.729], [1.13, 7.11, 24.648], [6.381, 7.112, 24.651], [3.878, 3.635, 22.33], [4.908, 3.61, 26.035], [6.055, 5.36, 26.463], [4.005, 5.426, 18.601], [6.611, 8.674, 21.102], [1.131, 5.263, 18.817], [7.495, 1.862, 24.941], [3.613, 1.858, 26.405], [3.615, 5.362, 26.406], [0.808, 5.359, 26.461], [10.16, 7.11, 26.04], [2.6, 7.05, 20.877], [9.225, 7.068, 22.348], [3.657, 7.106, 24.45], [5.264, 3.884, 20.804], [10.344, 8.757, 22.643], [8.905, 3.609, 24.458], [7.495, 5.361, 24.943], [6.054, 8.863, 26.462], [4.026, 0.125, 22.459], [5.359, 7.098, 20.834], [0.369, 5.643, 16.202], [0.079, 7.09, 20.763], [3.281, 3.183, 17.173], [7.744, 3.791, 20.802], [5.777, 6.403, 16.864], [2.193, 2.257, 17.522], [7.372, 1.427, 19.122], [8.65, 0.647, 19.306], [4.306, 0.405, 19.559], [2.053, 9.58, 17.349], [5.885, 3.809, 17.405], [2.074, 3.504, 12.291], [3.998, 10.134, 18.322], [6.896, 9.187, 16.071], [8.692, 7.458, 17.177], [1.919, 1.878, 18.956], [9.086, 4.564, 17.917], [4.2, 4.507, 13.271], [3.125, 0.201, 20.601], [1.602, 9.044, 18.945], [9.868, 1.465, 19.478], [4.722, 1.841, 19.436], [10.308, 1.926, 22.562], [7.729, 8.791, 17.455], [5.503, -0.144, 20.476], [0.033, 3.684, 20.758], [4.796, 5.061, 17.164], [8.812, -0.306, 18.022], [3.014, 8.455, 16.591], [3.705, 5.212, 15.595], [0.202, 4.629, 17.512], [3.629, 5.706, 14.123]]}, "run_times": ["melt and quench of 2 cells with the learned potential PET-MAD, 64 runs (176 atoms): 3,109 to 8,227 s each on 4 vCPUs (AMD EPYC, Intel Xeon).", "r²SCAN relaxation, 126 runs (176 atoms): 161 to 2,006 s each on 16 vCPUs (AMD EPYC, Intel Xeon).", "HSE06 single point, 3 runs (176 atoms): 823 to 1,023 s each on 16 vCPUs (AMD EPYC)."]}